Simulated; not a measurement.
{"formula": "Am4S7", "space_group": "P-42m", "property": "orbital make-up of the electronic states", "method": {"name": "r²SCAN, with Löwdin's projections of the states", "program": "our DFT code", "known_error": "In our tests on 61 crystals, our DFT code and VASP agreed within 0.05 eV on a centre and 1 point on a share nine times in ten, but another choice of orbitals often changes a share by 10 to 60% of itself, and typically moves a centre by 0.1 eV, or by 0.3 for an early metal's d and 0.7 for a metal's p."}, "notes": ["Our DFT code projects the states on free atoms' orbitals, made orthogonal by Löwdin's method, and our own script averages over energy, so counts and shares are approximate.", "A shell's centre is the mean energy of the middle 80% of its filled states, over all its element's atoms, and its marks are the means around their 10% and 90% points. Its count includes its share of the bonds, so a formally empty shell has one too.", "Energies are from the Fermi level, and states are counted down to −12 eV, or −17 for Am 6d and S 3p. A shell may have gaps between its marks, so its centre is a mean and needn't be a level. Weight in a distant band can pull a mark far out, and the centre too.", "In reality the 5f states of Am are much changed by spin–orbit coupling and by correlation, which are left out, so their figures are only a rough guide.", "Densities of states are of both spins, and are converged to about 5%, except beside narrow peaks and in dips. Those at the Fermi level are averaged over about 0.1 eV, so beside a steep edge they take in its tail.", "The rest of the states lies in shells that aren't named, such as most elements' outer s, or in no orbital, as between the atoms. Most metals' empty p shells aren't projected on, so their neighbours' counts and shares take in part of that weight.", "The d shell of Am is wide enough to take in part of the neighbours' states, so its weight in the filled states and at the Fermi level can be too high.", "The remaining notes are on the crystal's structure and ground state.", "Nearly all the compounds of Am from which the hull is built are copies of like elements' compounds, so a missing competing phase is likelier than usual.", "A partly filled 5f shell has several states in r²SCAN, and a calculation can end in one that is up to 0.1 eV per atom above the lowest, with another gap and another ranking of the magnetic orders. In our tests against measurement, r²SCAN bound trivalent americium too weakly, by about 0.8 eV for each Am atom, and tetravalent by 0.4. So it can make americium divalent where it really isn't.", "The ground state's moments on americium are the spins alone, without the orbital moments that spin–orbit coupling brings. In trivalent americium, the usual kind, the orbital moment cancels the spin, so americium may really have no moment.", "r²SCAN puts the filled 5f levels of americium too high and the empty ones too low, which can close a gap, and then makes its magnetic order unreliable.", "r²SCAN can give a metal moments that are too large, or that the real one lacks, and can choose the wrong order."], "caution": "The crystal's structure or ground state is in some doubt; see the notes after the results.", "values": {"filled_shells": {"Am 6d": {"electrons_per_atom": 2.0, "centre_eV": null, "lower_mark_eV": null, "upper_mark_eV": -1.6}, "Am 5f": {"electrons_per_atom": 6.4, "centre_eV": -0.8, "lower_mark_eV": -1.8, "upper_mark_eV": -0.3}, "S 3p": {"electrons_per_atom": 4.3, "centre_eV": -2.93, "lower_mark_eV": -4.7, "upper_mark_eV": -1.4}}, "states_at_the_fermi_level_per_eV_per_atom": 0.8, "mean_states_per_eV_per_atom_in_ranges_from_the_fermi_level": {"−1.5 to 0 eV": 1.6, "−0.3 to 0 eV": 0.98, "0 to 0.3 eV": 0.86, "0 to 1.5 eV": 0.32}, "shares_at_the_fermi_level_percent": {"Am 5f": 70, "S 3p": 23, "Am 6d": 4, "the rest": 3}, "states_at_the_fermi_level_per_eV_per_atom_of_its_element": {"Am 6d": 0.097, "Am 5f": 1.55, "S 3p": 0.29}}, "structure": {"cell": {"a": 5.541, "c": 7.922}, "sites": [["Am", "4n", 0.2452, 0.2452, 0.2777], ["S", "1a", 0, 0, 0], ["S", "2e", 0.5, 0, 0], ["S", "4n", 0.255, 0.255, 0.6411]], "relaxed_in": "r²SCAN", "starting_structure": "a guess, made by putting other elements into another crystal's structure, with its cell estimated from like compounds, by learned potentials and a fit to DFT's volumes"}, "ground_state": {"method": "r²SCAN", "program": "our DFT code", "energy_above_hull_meV_per_atom": 59, "magnetic_order": "ferromagnetic"}, "notes_on_the_results": {"notes": ["Part of Am 6d lies far down, among the s bands, which pull its lower mark down to −12.6 eV, and can pull its centre too, which comes out at −5.14 eV, so neither is given as a value.", "Within 1.5 eV of the Fermi level the density of states, per eV and atom and averaged over about 0.1 eV, is highest (3.16) at −0.75 eV. It stays above half of that from −1.08 to −0.48 eV. Within 1.5 eV of the Fermi level it is lowest (0.11) at +1.25 eV.", "The remaining notes are on the crystal's structure and ground state.", "Spin–orbit coupling takes the ground state's density of states at the Fermi level from 0.80 to 1.02 per eV per atom. So large a change may come from a sharp peak, and is then unreliable."]}, "run_times": {"this_property": ["Our DFT code, r²SCAN single point with density of states (11 atoms, 245 k-points, 1,296-point k-mesh for the density of states, spin-polarised): 1.8 min on 16 vCPUs (Intel Xeon)."]}}